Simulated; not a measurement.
{"formula": "Sr3Fe2GeO9", "space_group": "P-3m1", "property": "Bader charges", "method": {"name": "r²SCAN+U (U = 2.5 eV on Fe), with Bader's analysis of the density", "program": "our DFT code", "known_error": "In our tests on over 100 crystals, our DFT code's and VASP's mean charges of an element differed by 0.01 e in the median, and by about 0.3 e at most, in perchlorates, where our DFT code's match a calculation with all the electrons."}, "notes": ["Sites are numbered by element in the order of the structure's list, and are given only where an element's atoms differ by 0.05 e or more.", "A Bader charge is not an oxidation state: in a salt it's usually smaller, and in an alloy it also counts how the atoms share the space.", "Our own script averages the atoms' charges, and gives any maximum of the density on a bond between two like atoms of a non-metal or metalloid to those atoms.", "Electrons between the atoms, as in an electride, count as an atom's unless the density has a maximum there.", "The remaining notes are on the crystal's structure and ground state.", "r²SCAN+U can choose the wrong magnetic order, or give one to a crystal that really has none."], "caution": "The crystal's structure or ground state is in some doubt; see the notes after the results.", "structure": {"cell": {"a": 5.436, "c": 6.646}, "sites": [["Sr", "1a", 0, 0, 0], ["Sr", "2d", "1/3", "2/3", 0.3337], ["Fe", "2d", "1/3", "2/3", 0.8305], ["Ge", "1b", 0, 0, 0.5], ["O", "3e", 0.5, 0, 0], ["O", "6i", 0.1643, 0.8357, 0.6641]], "relaxed_in": "r²SCAN+U (U = 2.5 eV on Fe)", "starting_structure": "a calculated one from the Alexandria database"}, "values": {"mean_charges_e": {"Sr": 1.63, "Fe": 1.97, "Ge": 2.54, "O": -1.26}, "charges_of_unlike_sites_e": {"O1": -1.18, "O2": -1.3}, "mean_basin_volumes_Å3": {"Sr": 14.9, "Fe": 6.7, "Ge": 5.9, "O": 11.8}}, "ground_state": {"method": "r²SCAN+U", "program": "our DFT code", "energy_above_hull_meV_per_atom": 34, "magnetic_order": "ferromagnetic"}, "notes_on_the_results": {"notes": ["The remaining notes are on the crystal's structure and ground state.", "The crystal comes out as a metal with its U, which suits insulators: a U favours moments, and an order of charges or orbitals that would open a gap can be missed."]}, "run_times": {"this_property": ["Our DFT code, r²SCAN+U single point with Bader charges (15 atoms, 486 k-points, spin-polarised): 27 s on 16 vCPUs (AMD EPYC)."]}}